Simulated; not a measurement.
{"formula": "Ca3Pm2UAs6", "space_group": "C2/m", "property": "band gap", "method": {"name": "HSE06, without phonons or spin–orbit coupling, but for the values that name the coupling", "program": "our DFT code", "known_error": "We have no test on a narrow gap among heavy atoms with 4f electrons in the core, and in our tests on 56 compounds of Tl, Pb or Bi, HSE06 without spin–orbit coupling missed the measured gap by 0.5 eV on average, and was usually too wide."}, "notes": ["Real 4f levels can lie within the gap, and absorb light below it.", "Coordinates of k are in the reciprocal axes of the conventional cell.", "The remaining notes are on the crystal's structure and ground state.", "Pm is calculated as trivalent, with its 4f electrons held in the core, so their moment and levels are left out. Its PAW file is pslibrary's, regenerated with an added f projector that was set by agreement with VASP.", "The ground state's values with spin–orbit coupling are our DFT code's without it, plus the changes that VASP finds in r²SCAN, since our DFT code can't add it with our PAW files that hold 4f electrons in the core."], "caution": "The crystal's structure or ground state is in some doubt; see the notes after the results.", "structure": {"cell": {"a": 7.254, "b": 12.553, "c": 7.236, "beta": 109.58}, "sites": [["Ca", "2a", 0, 0, 0], ["Ca", "4g", 0, 0.329, 0], ["Pm", "4h", 0, 0.166, 0.5], ["U", "2d", 0, 0.5, 0.5], ["As", "4i", 0.2662, 0, 0.7336], ["As", "8j", 0.2354, 0.3428, 0.7357]], "relaxed_in": "r²SCAN+rVV10", "starting_structure": "a calculated one from the Alexandria database"}, "values": {"band_gap_eV": 1.13, "gap_type": "direct", "valence_top_at": "zone-boundary point k = (0, 1, 0.5)", "conduction_bottom_at": "zone-boundary point k = (0, 1, 0.5)", "least_direct_gap_eV": 1.13, "band_gap_with_spin_orbit_eV": 1.02, "least_direct_gap_with_spin_orbit_eV": 1.03}, "ground_state": {"method": "r²SCAN+rVV10", "program": "our DFT code", "energy_above_hull_meV_per_atom": 40, "band_gap_eV": 0.6, "band_gap_with_spin_orbit_eV": 0.49, "magnetic_order_without_4f_moments": "none"}, "notes_on_the_results": {"notes": ["The conduction bands are as low at the zone-boundary point k = (0, 1, 0), to within 0.01 eV.", "The gap with spin–orbit coupling is HSE06's, less the 0.11 eV that the coupling takes from the gap in VASP's r²SCAN on this structure. That is only an estimate, and may be too wide, since VASP's band edges weren't searched for. The least direct gap with it is estimated in the same way. The coupling can't be added in our DFT code, since our PAW files with 4f electrons in the core are only scalar-relativistic.", "The coupling changes the ground state's gap by at most a third, and on average narrows its direct gaps by under a third of the least one, so the bands are taken not to be inverted by it.", "The remaining notes are on the crystal's structure and ground state.", "The ground state's band edges weren't searched for again with spin–orbit coupling, so its gap with that may be too wide."]}, "run_times": {"this_property": ["Our DFT code, HSE06 single point with band energies (12 atoms, 60 k-points, bands at 5 k-points): 4.9 min on 16 vCPUs (Intel Xeon)."]}}